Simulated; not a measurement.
{"series": "Ir(cyclo[C(CH2)CHCHCHCH])* → Ir* + cyclo[C(CH2)CHCHCHCH]* on Ir(211)", "what_changes": "the layer that covers the face", "about": "These values are gathered from the members' own records, and the series may have further members that aren't given here. A pair of members is compared in the methods that have both. The methods disagree on it if two put it in opposite orders, each by more than any stated margin, and it's otherwise too close to tell if one is within that margin. Signs are counted likewise. A percentage is null where the mean size is within the margin. Agreement between methods doesn't show that they're right.", "quantities": [{"quantity": "the top above the reactants, in eV", "methods_and_checks": ["Plane-wave PAW DFT. rev-vdW-DF2 made the structures and vibrations, from starts that learned potentials proposed, and r²SCAN+rVV10, optB88-vdW and RPBE are single points on those structures. optB88-vdW is close kin to rev-vdW-DF2, so their agreement shows little. RPBE has no dispersion, so it binds large fragments too weakly, to the slab and to each other. A star marks what is adsorbed. Energies are electronic, with no zero-point energy unless they say so. PET-MAD ran with D3 dispersion. A covered cell keeps its whole layer, and no barrier to getting through that is counted. Against 15 barriers of small molecules on Ru, Rh, Ir and NiAl, derived from measurements (three are those of functionals that match molecular beams, one of them RPBE), the mean absolute error was 0.41 eV (46% of the mean size) in rev-vdW-DF2, 0.50 (55%) in r²SCAN+rVV10, 0.35 (39%) in optB88-vdW and 0.16 (18%) in RPBE. On average rev-vdW-DF2 put the 7 from the gas 0.56 eV (77%) too low, the 5 splittings on the surface 0.29 eV (31%) too low and the 3 recombinations 0.28 eV (22%) too high. In rev-vdW-DF2, 29 differences between them of over 0.2 eV (0.87 on average) were 58% off, and 86% had the right sign. So rev-vdW-DF2 missed our pass mark (0.2 eV and 25%, with differences under 50% off and 85% right in sign). RPBE met it. Trends between faces are barely tested. No measured case had a halogen, a precursor or a large ligand, or was on Mo or a silicide. That check is of clean faces. Among spectators only two values were checked, water's binding among O on Ru and CO's barrier to burning among O on Rh (with 0.44 of a layer, against the measured 0.5), and the mean absolute error was 0.18 eV (20% of the mean size) in rev-vdW-DF2, 0.33 (37%) in r²SCAN+rVV10, 0.18 (21%) in optB88-vdW and 0.27 (30%) in RPBE. These are too few for a pass."], "members": [{"member": "none", "rev-vdW-DF2": 1.07, "r²SCAN+rVV10": 1.15, "optB88-vdW": 1.08, "RPBE": 1.22}, {"member": "O*, 4 in the cell, or 3.7 a nm²", "note": "Its own record lists doubts. ", "rev-vdW-DF2": 1.73, "r²SCAN+rVV10": 1.8, "optB88-vdW": 1.82, "RPBE": 2.16}], "agreement": {"margin": 0.05, "all methods but RPBE": {"on_each_member's_sign": {"agree": 2, "disagree": 0}, "on_each_pair's_order": {"agree": 1, "disagree": 0}}, "all methods": {"on_each_member's_sign": {"agree": 2, "disagree": 0}, "on_each_pair's_order": {"agree": 1, "disagree": 0}}, "r²SCAN+rVV10 against rev-vdW-DF2": {"on_each_member's_sign": {"agree": 2, "disagree": 0}, "on_each_pair's_order": {"agree": 1, "disagree": 0}, "mean_difference": 0.075, "mean_absolute_difference_as_percent_of_the_mean_size": 5.4, "mean_absolute_difference_in_changes_between_members_as_percent_of_their_mean_size": 1.5}, "optB88-vdW against rev-vdW-DF2": {"on_each_member's_sign": {"agree": 2, "disagree": 0}, "on_each_pair's_order": {"agree": 1, "disagree": 0}, "mean_difference": 0.05, "mean_absolute_difference_as_percent_of_the_mean_size": 3.6, "mean_absolute_difference_in_changes_between_members_as_percent_of_their_mean_size": 12.1}, "RPBE against rev-vdW-DF2": {"on_each_member's_sign": {"agree": 2, "disagree": 0}, "on_each_pair's_order": {"agree": 1, "disagree": 0}, "mean_difference": 0.29, "mean_absolute_difference_as_percent_of_the_mean_size": 20.7, "mean_absolute_difference_in_changes_between_members_as_percent_of_their_mean_size": 42.4}}}]}